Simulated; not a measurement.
{"formula": "Fe5Ni2Pt", "space_group": "I4/mmm", "property": "plasma frequency and Fermi velocity", "method": {"name": "r²SCAN", "program": "The DFT code and BoltzTraP2 26.3.1", "known_error": "In our tests on 28 metals, its plasma frequencies missed the measured ones by 13% in the median and were mostly too high, most of all in the magnets Fe and FeSn, at 1.7 and 2.6 times the measured."}, "notes": ["BoltzTraP2 interpolated the bands from 525 irreducible k-points. The sums over the Fermi surface are at 300 K, without spin–orbit coupling. The plasma frequency is Drude's, unscreened. All electrons are taken to have one mean free path λ, which isn't calculated. Correlations that make electrons heavier are left out.", "These are the figures of the magnetic order that is given, and can change much with that order.", "The remaining notes are on the crystal's structure and ground state.", "r²SCAN puts the magnetic metals Cr, Fe and Co too low in energy beside many of their compounds, so one that has been made can seem unstable, most of all where that element is among its competing phases.", "r²SCAN can give a metal moments that are too large, or that the real one lacks, and can choose the wrong order."], "structure": {"cell": {"a": 3.597, "c": 15.031}, "sites": [["Fe", "2a", 0, 0, 0], ["Fe", "8g", 0, 0.5, 0.1344], ["Ni", "4e", 0, 0, 0.2505], ["Pt", "2b", 0, 0, 0.5]], "relaxed_in": "r²SCAN", "starting_structure": "a calculated one from the Alexandria database"}, "values": {"plasma_frequency_eV": 5.93, "rms_fermi_velocity_1e5_m_per_s": 5.27, "resistivity_times_mean_free_path_1e-16_ohm_m2": 9.13, "lowest_plasma_frequency_eV": 5.56, "highest_plasma_frequency_eV": 6.1, "resistivity_times_mean_free_path_along_best_axis_1e-16_ohm_m2": 7.97, "resistivity_times_mean_free_path_along_worst_axis_1e-16_ohm_m2": 12.9, "spin_polarisation_of_current_percent": 54}, "ground_state": {"method": "r²SCAN", "program": "dft", "energy_above_hull_meV_per_atom": 29, "magnetic_order": "ferromagnetic"}, "notes_on_the_results": {"notes": ["The plasma frequency is 6.10 eV in the ab plane and 5.56 along c, with a root mean square of 5.93.", "The resistivity times λ is 7.97 × 10⁻¹⁶ Ω m² in the ab plane and 12.9 along c, with a harmonic mean of 9.13.", "The mean plasma frequency is 5.21 eV for the majority spin and 2.83 eV for the minority spin, which add in squares. In these sums the two spins have 0.14 and 0.45 states per eV and atom, with root-mean-square velocities of 9.54 and 2.88 × 10⁵ m/s. With one relaxation time, the current's spin polarisation is 54%, in favour of the majority spin."]}, "run_times": {"this_property": ["r²SCAN single point with band energies, 6 runs (8 atoms, 1,125 k-points, spin-polarised): from 14 s (bands at 87 k-points) to 26 s (bands at 320 k-points) on 16 vCPUs (AMD EPYC), summing to 2.0 min.", "BoltzTraP2, band interpolation and Boltzmann transport, 3 runs (8 atoms, 14 bands): from 31 s (180 irreducible k-points) to 42 s (525 irreducible k-points) on 4 vCPUs (Intel Xeon), summing to 1.8 min.", "Together these used 39 vCPU-minutes."]}}